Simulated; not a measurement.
{"formula": "AgSH", "space_group": "Aem2", "property": "one free layer's structure and bands, and the energy to peel it off the crystal", "method": {"name": "r²SCAN+rVV10, with HSE06 for the gap that is marked so", "program": "dft", "known_error": "In our tests its exfoliation energies lay within the wide scatter of measurements for three crystals and 35% under the one measurement for a fourth, the gaps of 11 monolayers were on average a fifth narrower than tunnelling spectra give on a substrate (which itself narrows them), and the ionisation energies of three dichalcogenides were within 0.15 eV of the usual values on a substrate, so that with the narrow gaps their affinities came out 0.4 to 0.6 eV too large, while wide-gap BN's ionisation energy was 1.5 eV too small. Those tests were all without HSE06."}, "notes": ["Energies are for each Å² that the layer has in the crystal.", "The layers touch through hydrogen atoms and may be held by hydrogen bonds, which hold none of the crystals in our tests.", "The layer's values leave out spin–orbit coupling.", "The shortest contact between the crystal's layers is H–S.", "The layer was relaxed with about 14 Å of vacuum between its images, keeping its symmetry, and wasn't tested for distortions or unstable vibrations.", "The space group and the ground state are the bulk crystal's, as are the sizes of the errors in the later notes, though their warnings about the method hold for the layer too.", "The remaining notes are on the crystal's structure and ground state.", "r²SCAN+rVV10 puts Cu's and Ag's filled d levels too high, so such a compound's gap is typically 0.6 to 1.1 eV too narrow, and can close."], "caution": "Some of these results are doubtful; see the notes after them.", "structure": {"free_layer": {"layer_group_in_its_standard_setting": "cm2e", "cell": {"a": 4.163, "b": 4.163, "gamma": 90.02}, "columns": ["element", "x", "y", "height_Å"], "atoms": [["Ag", 0.4862, 0.4862, 0.0], ["Ag", 0.9862, 0.9862, 0.0], ["H", 0.946, 0.446, -2.194], ["H", 0.446, 0.946, 2.194], ["S", 0.7229, 0.2229, -1.894], ["S", 0.2229, 0.7229, 1.894]], "relaxed_in": "r²SCAN+rVV10"}, "bulk_crystal": {"cell": {"a": 5.887, "b": 6.213, "c": 5.946}, "sites": [["Ag", "4a", 0, 0, 0], ["H", "4c", 0.3826, 0.25, 0.1903], ["S", "4c", 0.3055, 0.25, 0.9757]], "relaxed_in": "r²SCAN+rVV10", "starting_structure": "a calculated one from the Open Quantum Materials Database"}}, "values": {"exfoliation_energy_meV_per_Å2": null, "layer_band_gap_eV": null, "layer_spacing_in_the_crystal_Å": 5.89, "shortest_contact_between_layers_Å": 2.5}, "ground_state": {"method": "r²SCAN+rVV10", "program": "dft", "energy_above_hull_meV_per_atom": 24, "magnetic_order": "none"}, "notes_on_the_results": {"notes": ["The state of the free layer is in doubt, since its cell was still changing at our limit on its steps. So the relaxed layer's figures are unreliable, and none is given as a value. Its structure is given as its runs left it.", "Where the edges lie is less sure than the gap, since other valleys may come close.", "In HSE06, by the DFT code, at the same positions and without spin–orbit coupling, the layer's gap is 2.76 eV, indirect by 0.37 eV. The crystal's gap in HSE06 is 2.39 eV.", "The remaining notes are on the crystal's structure and ground state.", "The crystal's relaxation moved far from the starting structure."]}, "run_times": {"this_property": ["r²SCAN+rVV10 single point, 5 runs (6 atoms): from 10 s to 13 s (both of those: 180 k-points) on 4 vCPUs, summing to 56 s.", "r²SCAN+rVV10 relaxation in a fixed cell, 11 runs (6 atoms, 36 k-points, cell with vacuum): from 10 s (3 steps) to 28 s (6 steps) on 4 vCPUs, summing to 2.7 min.", "r²SCAN+rVV10 single point with band energies, 2 runs (6 atoms, 36 k-points, cell with vacuum): 15 s (bands at 19 k-points) and 20 s (bands at 62 k-points) on 4 vCPUs (Intel Xeon).", "HSE06 single point with band energies, 2 runs (6 atoms): 8 s (108 k-points, bands at 2 k-points) and 13 s (36 k-points, bands at 3 k-points) on 16 vCPUs (AMD EPYC).", "Together these used 22 vCPU-minutes."]}}